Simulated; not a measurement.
{"formula": "Tm6UO12", "space_group": "R-3", "property": "point defect", "of": {"defect": "Ni on U's site"}, "method": {"name": "r²SCAN supercell at one k-point, searched from several starting structures in PBEsol, corrected for its size, and set against HSE06's band edges", "program": "VASP 6.6.1, with our DFT code for the band edges and the permittivity, and pydefect 0.10.1 for the correction", "known_error": "Twenty-nine levels of Ti to Cu, nearly all in tetrahedral semiconductors, were 0.2 eV from measured ones on average, but both in gaps of over 3.5 eV were 0.8 too high; formation energies were 0.5 eV off for Schottky and Frenkel pairs, nearly all in halides, and a like calculation of neutral oxygen vacancies was 0.8 eV off."}, "notes": ["Charges from +4 to −4 were calculated, in a supercell of 76 atoms whose images lie 9.8 Å apart. There, at one mean-value k-point, away from Γ, VASP relaxed 44 defect structures with PBEsol, and then, with r²SCAN, the best at each charge that the defect held. A relaxation stops, often at its first step in the second functional, once it is predicted to gain under 4 meV more in the first or 8 meV in the second, and that gain is counted. One that runs out of steps may have up to 50 meV left. The size correction (after Kumagai and Oba) uses a static permittivity of 13.9 to 15.1 by axis.", "Only the nearest neighbours are listed, so longer bonds may be left out.", "The remaining notes are on the crystal's structure and ground state.", "Tm is calculated as trivalent, with its 4f electrons held in the core, so their moment and levels are left out. Its PAW file is pslibrary's, regenerated with an added f projector that was set by agreement with VASP.", "Tm's empty 4f level may really lie below the conduction band, and narrow the gap.", "Where empty 5f levels set the gap, that in r²SCAN can be far narrower than a hybrid functional's, and we haven't tested it against measurement.", "With spin–orbit coupling a gap in r²SCAN is usually too narrow, so it needn't be nearer the real one than the gap without.", "The ground state's values with spin–orbit coupling are our DFT code's without it, plus the changes that VASP finds in r²SCAN, since our DFT code can't add it with our PAW files that hold 4f electrons in the core."], "caution": "Some of these results are doubtful; see the notes after them.", "structure": {"cell": {"a": 9.787, "c": 9.18}, "sites": [["Tm", "18f", 0.0356, 0.2499, 0.6403], ["U", "3a", 0, 0, 0], ["O", "18f", 0.029, 0.2187, 0.3964], ["O", "18f", 0.0331, 0.1976, 0.8851]], "relaxed_in": "r²SCAN", "starting_structure": "a calculated one from the Open Quantum Materials Database"}, "values": {"stable_charges": null, "transition_levels": null}, "ground_state": {"method": "r²SCAN", "program": "our DFT code", "energy_above_hull_meV_per_atom": 0, "magnetic_order_without_4f_moments": "none"}, "notes_on_the_results": {"notes": ["The band edges are HSE06's, by our DFT code, 3.7 eV apart. Aligned by the mean electrostatic potential, HSE06's valence-band top lies 0.73 eV below r²SCAN's, and its conduction-band bottom 0.88 eV above r²SCAN's, whose gap is 2.11 eV with the supercell's settings. These values leave out spin–orbit coupling, which narrows the ground state's gap by 0.18 eV. The 4f electrons of Tm are held in the core, so any band edge, level or trapping that they would bring is left out. Unless it is said below, a deep level stays put while those edges move, so its depth changes by that edge's shift.", "The defect's levels aren't settled, since at a charge of −4 a run didn't finish or didn't settle.", "The study goes on without counting those runs of the defect, so none of the numbers below is settled. As the Fermi level rises through the gap, the defect's charge goes from +1 to 0, then −1, then −2, then −3. (+1/0) lies 0.96 eV above the valence-band top and 2.76 eV below the conduction-band bottom. (0/−1) lies 1.36 eV above the valence-band top and 2.36 eV below the conduction-band bottom. (−1/−2) lies 1.55 eV above the valence-band top and 2.17 eV below the conduction-band bottom: its hole traps itself on a single O (one with 1 Ni and 3 Tm neighbours). That comes from the closed shell's own orbital, counted from the band edge, which avoids the self-interaction that spreads such a carrier. This level moves with that edge, so HSE06's shift is no part of its depth. (−2/−3) lies 2.98 eV above the valence-band top and 0.74 eV below the conduction-band bottom.", "At a charge of −3, with one unpaired electron and 74% of the atoms' spin on one Ni, it has 6 O at 1.98 to 2.21 Å, where U had 6 O at 2.08 Å. At a charge of −2, it has 6 O at 1.97 Å, where U had 6 O at 2.08 Å. At a charge of 0, it has 6 O at 1.85 to 1.97 Å, where U had 6 O at 2.08 Å, and lies 0.3 Å off the site, and two O have formed a bond of 1.49 Å. At a charge of +1, with one unpaired electron and 57% of the atoms' spin on one O, it has 6 O at 1.82 to 1.95 Å, where U had 6 O at 2.08 Å, and lies 0.3 Å off the site, and 2 O atoms have moved 0.6 to 0.7 Å towards the defect's site, and two O have formed a bond of 1.46 Å. At a charge of −1 the defect has the trapped hole. 62% of its orbital is on one O, with 13% on one Ni nearby. The O's bond to Ni, of 1.97 Å, shortens by 0.13 Å, and its 3 bonds to Tm, of 2.27 to 2.52 Å, lengthen by between 0.10 and 0.50 Å. The O moves 0.37 Å relative to those neighbours.", "Formation energy, not settled: 3.62 eV with the Fermi level in mid-gap (3.46 eV at the valence-band top and −0.85 eV at the conduction-band bottom), under the conditions of growth that favour the defect most, with chemical potentials, counted from the elements at 0 K, of −1.27 eV for Ni and −11.16 eV for U, in equilibrium with O₂ gas at 1000 K and 1 bar, solid Tm₂O₃ from the Materials Project and solid TmNiO₃ from the Materials Project. Where the energy is below zero, the defect would form until it had moved the Fermi level.", "At a charge of −1 the defect can capture an electron from the conduction-band bottom, which frees 2.17 eV. Its luminescence isn't settled, since its levels aren't, so these numbers are only for information. The atoms then move, by 4.0 amu^½ Å in mass-weighted distance, and give 0.98 eV to phonons, so the emission peaks at 1.19 eV. Of that relaxation, 0.32 eV is the correction for the cell's size, mostly for the ions' polarisation beyond it. The motion and its forces are only those within the cell. By the forces that set off that motion, the phonons' mean energy is 47 meV, and so the Huang–Rhys factor is 21. That makes the band 0.51 eV wide at half its height in the cold, and 0.60 eV at 300 K. The two states' parabolas cross 0.36 eV up, which is the classical barrier to capture without light. Any error in HSE06's gap passes into these energies.", "At a charge of 0, −1, −2 and −4 at least one starting structure didn't settle, or rearranged the whole cell, and is left out. Where Ni has a partly filled d or f shell, its levels are less sure, since r²SCAN misplaces such a shell. Much of the conduction-band bottom lies on U, whose 5f levels r²SCAN misplaces, so the defect's levels are less sure than usual.", "The remaining notes are on the crystal's structure and ground state.", "The ground state's band edges weren't searched for again with spin–orbit coupling, so its gap with that may be too wide."]}, "run_times": {"this_property": ["Our DFT code, r²SCAN single point (19 atoms, 54 k-points): 11 s on 4 vCPUs (AMD EPYC).", "Our DFT code, HSE06 single point with band energies (19 atoms, 54 k-points, bands at 1 k-point): 93 s on 16 vCPUs (AMD EPYC).", "Our DFT code, r²SCAN single point with band energies (19 atoms, 100 k-points, bands at 4 k-points): 16 s on 4 vCPUs (AMD EPYC).", "Our DFT code, r²SCAN DFPT Γ-point phonons, permittivity and Born charges with their ground state (19 atoms, 81 k-points, 200-point k-mesh for the field's response in a reduced basis): 10 min on 16 vCPUs (AMD EPYC).", "pydefect, finite-size charge corrections, 56 runs: 2 to 5 s each on 4 vCPUs, summing to 2.2 min.", "Its runs, timed or not, include those on the perfect crystal, and any on an element, but not those behind its hull of competing phases."]}}